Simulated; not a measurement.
{"formula": "PbFe2PaO8", "space_group": "I-4m2", "property": "magnetic ground state among collinear orders", "method": {"name": "r²SCAN+U (U = 2.5 eV on Fe)", "program": "dft", "known_error": "On oxides and halides with a U in our tests, it told rightly whether a magnet has a net moment or is an antiferromagnet in 158 of 184, missed measured ordered moments by 0.3 μB on average, and gave an order to 10 of 11 that really have none."}, "notes": ["The moments are spins alone, and a site's is that within a sphere whose radius is about 0.4 of its atom's shortest bond.", "A label such as Fe1 counts that element's sites, in the structure's order.", "The values with spin–orbit coupling rest on a further run, with no atom moved and the spins started along c. All the others leave it out.", "The polarisation is averaged over about 0.1 eV.", "Moments that are too large can reverse the polarisation's sign, as they do in iron.", "Few compounds of Pa have been made, so a missing competing phase is likelier than usual."], "caution": "Some of these results are doubtful; see the notes after them.", "values": {"magnetic_order": "ferrimagnetic", "kind_of_order_is_decided_in_this_method": true, "net_moment_μB_per_formula_unit": 0.15, "magnetisation_T": 0.011, "site_moments_μB": {"Fe1": -3.55, "Fe2": 3.54, "Pa": -0.04, "O1": -0.03, "O2": 0.08}, "spin_polarisation_at_fermi_level_percent": 4, "with_spin_orbit": {"sizes_of_spin_moments_μB": {"Fe": 3.55}, "net_spin_moment_μB_per_formula_unit": 0.19}, "without_it_on_the_same_k_points": {"sizes_of_spin_moments_μB": {"Fe": 3.54}, "net_spin_moment_μB_per_formula_unit": 0.13}, "list_of_orders": [{"order": "the ground state's order (spins opposed in all of the Fe1–Fe2 pairs at 3.82 Å and none of the Fe2–Fe2 pairs at 5.91 Å)", "energy_meV_per_magnetic_atom": -39}, {"order": "spins opposed in half of the Fe1–Fe2 pairs at 3.82 Å and all of the Fe2–Fe2 pairs at 5.91 Å", "energy_meV_per_magnetic_atom": -7.9}, {"order": "spins opposed in half of the Fe1–Fe2 pairs at 3.82 Å and none of the Fe2–Fe2 pairs at 5.91 Å", "energy_meV_per_magnetic_atom": -6.4}, {"order": "parallel spins", "energy_meV_per_magnetic_atom": 0}]}, "structure": {"cell": {"a": 6.847, "c": 6.768}, "sites": [["Pb", "2a", 0, 0, 0], ["Fe", "2b", 0, 0, 0.5], ["Fe", "2c", 0, 0.5, 0.25], ["Pa", "2d", 0, 0.5, 0.75], ["O", "8i", 0.1908, 0, 0.3109], ["O", "8i", 0.3128, 0, 0.9446]], "relaxed_in": "r²SCAN+U (U = 2.5 eV on Fe)", "starting_structure": "a calculated one from the Alexandria database"}, "ground_state": {"method": "r²SCAN+U", "program": "dft", "energy_above_hull_meV_per_atom": 181}, "notes_on_the_results": {"notes": ["By their coarse meshes of k-points, the list's energies can be several meV off.", "Its opposed Fe moments are equal, as in an antiferromagnet, and it counts as ferrimagnetic only because no symmetry relates their sites. Spins are opposed in all of the Fe1–Fe2 pairs at 3.82 Å.", "This is the lowest state found from 12 collinear starts. The list's distances and energies, per Fe, are from rougher runs with fewer k-points, on the structure relaxed from parallel spins. With the two compared states relaxed and with the full k-points, this state lies 42 meV per Fe below parallel spins. The list leaves out further states, from +9.3 up.", "The electrons with a U may settle in several states, and this is the lowest that a search found in this cell.", "The ground state's Fermi level lies about 0.5 eV below a gap of about 0.4 eV, with 1 hole between them for every 12 atoms.", "The crystal comes out as a metal with its U, which suits insulators: a U favours moments, and an order of charges or orbitals that would open a gap can be missed."]}}